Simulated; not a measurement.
{"formula": "SrSeO4", "space_group": "I4_1/amd", "property": "relaxed structure and formation energy", "method": {"name": "r²SCAN", "program": "dft", "known_error": "On oxides and halides in our tests, it missed measured formation enthalpies by 0.07 eV per atom and volumes by 1% on average. Its competing phases and elements may have used any of our builds. Put on one zero, their energies agreed within 0.13 meV per atom in nine of ten, but about one magnetic run in fifty ended in another state."}, "notes": ["A learned potential took the relaxation's first steps, and DFT finished it. No distortion of lower symmetry was looked for, except any that an order of spins or orbitals brings, so the crystal may be unstable against one.", "The hull is built from a list of measured and predicted phases of these elements, in the same method. Most of those were relaxed by a learned potential and then loosely by DFT, which in a few left the potential's cell as it was.", "The formation energy is relative to fcc Sr (ferromagnetic in r²SCAN, unlike the real metal; the moments lower that metal by about 8 meV per Sr atom), trigonal Se and O₂ molecules.", "The gap in r²SCAN is typically 20 to 30% too narrow, by our tests."], "caution": "Some of these results are doubtful; see the notes after them.", "values": {"formation_energy_eV_per_atom": -1.83, "energy_above_hull_meV_per_atom": 27, "cohesive_energy_eV_per_atom": 4.44, "band_gap_eV": 4.56, "gap_is_direct": true, "least_direct_gap_eV": 4.56, "density_g_per_cm3": 4.12, "volume_Å3_per_atom": 15.5, "magnetic_order": "none", "dimensions_of_bonding": 3, "is_polar": false, "nearest_neighbours_Å": {"Se–O": 1.64, "Sr–O": 2.53}, "neighbours": {"Sr": "8 O (4 at 2.53 and 4 at 2.64 Å) [distorted SrO₈ triangular dodecahedron]", "Se": "4 O at 1.64 Å [SeO₄ tetrahedron, angles 104 to 112°]", "O": "1 Se at 1.64 Å and 2 Sr at 2.53 and 2.64 Å"}, "lowest_mixture_of_other_formulas": [{"formula": "SrSeO3", "space_group": "P2_1/m", "share_of_atoms": 0.833, "formation_energy_eV_per_atom": -2.052, "structure_is_from": "the Materials Project"}, {"formula": "O2", "space_group": "C2/m", "share_of_atoms": 0.167, "formation_energy_eV_per_atom": -0.028, "structure_is_from": "the Materials Project"}], "energy_above_that_mixture_meV_per_atom": -115}, "measured": ["Measured on SrSeO4 (orthorhombic): density 4.23 g/cm³.", "Measured on SrSeO4 (P21/c): density 4.25 g/cm³.", "Measured on SrSeO4 (P21/c): formation enthalpy -1142.6 kJ/mol, or -1.9737 eV/atom (298 K).", "Measured on SrSeO4 (P21/c): formation enthalpy -1143 kJ/mol (298 K).", "Measured on SrSeO4 (P21/c): volume 14.52 Å³/atom (diffraction)."], "structure": {"origin_choice": 2, "cell": {"a": 7.501, "c": 6.613}, "sites": [["Sr", "4a", 0, 0.75, 0.125], ["Se", "4b", 0, 0.25, 0.375], ["O", "16h", 0, 0.0768, 0.2224]], "relaxed_in": "r²SCAN", "before_relaxation": {"source": "a calculated one from the Open Quantum Materials Database", "space_group": "I4_1/amd", "origin_choice": 2, "cell": {"a": 7.408, "c": 6.595}, "sites": [["Sr", "4a", 0, 0.75, 0.125], ["Se", "4b", 0, 0.25, 0.375], ["O", "16h", 0, 0.0732, 0.2194]]}}, "notes_on_the_results": {"notes": ["Through its 8 O, Sr shares edges with 4 Sr and 2 Se, and corners with 4 Se. Through its 4 O, Se shares edges with 2 Sr, and corners with 4 Sr.", "The crystal lies 27 meV per atom above another structure of this formula, a measured one (COD 9014342) in space group P2_1/c. That structure has a formation energy of −1.856 eV per atom and 14.6 Å³ per atom, and is listed with 24 atoms in its primitive cell. On its own mesh of k-points, that structure's gap is 4.7 eV in r²SCAN.", "No moments survive from a start with parallel spins.", "The band gap is direct, at Γ."]}, "run_times": {"relaxation_and_ground_state": ["The learned potential PET-MAD, first guess at the structure, which DFT may not use (12 atoms): 12 s on 4 vCPUs (AMD EPYC).", "r²SCAN single point, 2 runs (12 atoms): 8 s (45 k-points, spin-polarised) and 8 s (6×6×6 k-mesh) on 4 vCPUs (AMD EPYC).", "r²SCAN relaxation (12 atoms, 45 k-points, 5 steps): 8 s on 4 vCPUs (AMD EPYC).", "r²SCAN single point with band energies, 2 runs (12 atoms, 45 k-points): 9 s (bands at 3 k-points) and 13 s (bands at 60 k-points) on 4 vCPUs (AMD EPYC).", "Together these used 3.9 vCPU-minutes."]}}